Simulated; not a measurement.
{"formula": "Mg3Cu4Al7", "space_group": "C2/m", "property": "plasma frequency and Fermi velocity", "method": {"name": "r²SCAN", "program": "The DFT code and BoltzTraP2 26.3.1", "known_error": "In our tests on 28 metals, its plasma frequencies missed the measured ones by 13% in the median and were mostly too high, most of all in the magnets Fe and FeSn, at 1.7 and 2.6 times the measured."}, "notes": ["BoltzTraP2 interpolated the bands from 5522 irreducible k-points. The sums over the Fermi surface are at 300 K, without spin–orbit coupling. The plasma frequency is Drude's, unscreened. All electrons are taken to have one mean free path λ, which isn't calculated. Correlations that make electrons heavier are left out."], "structure": {"cell": {"a": 14.427, "b": 4.006, "c": 9.361, "beta": 123.73}, "sites": [["Mg", "2a", 0, 0, 0], ["Mg", "4i", 0.3082, 0, 0.2982], ["Cu", "4i", 0.1106, 0, 0.8198], ["Cu", "4i", 0.3309, 0, 0.7341], ["Al", "2c", 0, 0, 0.5], ["Al", "4i", 0.1655, 0, 0.4248], ["Al", "4i", 0.3192, 0, 0.9857], ["Al", "4i", 0.4887, 0, 0.7006]], "relaxed_in": "r²SCAN", "starting_structure": "a calculated one from the Alexandria database"}, "values": {"plasma_frequency_eV": 5.66, "rms_fermi_velocity_1e5_m_per_s": 8.52, "resistivity_times_mean_free_path_1e-16_ohm_m2": 13.9, "lowest_plasma_frequency_eV": 4.88, "highest_plasma_frequency_eV": 6.52, "resistivity_times_mean_free_path_along_best_axis_1e-16_ohm_m2": 11.0, "resistivity_times_mean_free_path_along_worst_axis_1e-16_ohm_m2": 17.8}, "ground_state": {"method": "r²SCAN", "program": "dft", "energy_above_hull_meV_per_atom": 73, "magnetic_order": "none"}, "notes_on_the_results": {"notes": ["The plasma frequency is 6.52 eV along b, 5.47 at 12° from the normal to the bc plane and 4.88 at 12° from c, with a root mean square of 5.66. On their own k-mesh, these sums have 0.27 states per eV and atom at the Fermi level.", "The resistivity times λ is 11.0 × 10⁻¹⁶ Ω m² along b, 14.3 at 17° from the normal to the bc plane and 17.8 at 17° from c, with a harmonic mean of 13.9."]}, "run_times": {"this_property": ["r²SCAN single point with band energies, 14 runs (14 atoms, 225 k-points): from 9 s (bands at 104 k-points) to 46 s (bands at 320 k-points) on 16 vCPUs, summing to 5.1 min.", "BoltzTraP2, band interpolation and Boltzmann transport, 4 runs (14 atoms, 8 bands): from 9 s (104 irreducible k-points) to 26 s (1,968 irreducible k-points) on 4 vCPUs (AMD EPYC), summing to 56 s.", "BoltzTraP2, band interpolation and Boltzmann transport (14 atoms, 8 bands, 5,522 irreducible k-points): 1.9 min on 32 vCPUs (AMD EPYC).", "Together these used 2.5 vCPU-hours."]}}